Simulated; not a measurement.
{"formula": "FeNb2S4", "space_group": "P-3m1", "property": "one free layer's structure and bands, and the energy to peel it off the crystal", "method": {"name": "r²SCAN+rVV10", "program": "dft", "known_error": "Layers with moments or a Hubbard U are all but untested against measurement, and in our tests of r²SCAN+rVV10 on others its exfoliation energies lay within the wide scatter of measurements for three crystals and 35% under the one measurement for a fourth, and of gapless layers only graphene has been compared, whose work function it put 0.3 eV too low."}, "notes": ["The layer's values leave out spin–orbit coupling.", "The free layer keeps the order of spins that it has within the crystal, though the crystal as a whole is antiferromagnetic, and no other was tried.", "r²SCAN can give a metal moments that the real one lacks, so the layer's may be false, and so may the bands that it has with them.", "The shortest contact between the crystal's layers is S–S.", "The layer was relaxed with about 14 Å of vacuum between its images, keeping its symmetry, and wasn't tested for distortions or unstable vibrations. Its cell is converged to about 0.3% by its stress, with any steps made between relaxations in fixed cells.", "The space group and the ground state are the bulk crystal's, as are the sizes of the errors in the later notes, though their warnings about the method hold for the layer too.", "The remaining notes are on the crystal's structure and ground state.", "Without a U, r²SCAN+rVV10 can turn an insulating sulfide or selenide with moments into a metal, as r²SCAN did GaV₄S₈ in our tests, though most such metals had no gap in HSE06 either.", "r²SCAN+rVV10 can give a metal moments that are too large, or that the real one lacks, and can choose the wrong order.", "r²SCAN puts the magnetic metals Cr, Fe and Co too low in energy beside many of their compounds, so this crystal's energy above the hull may be too high."], "caution": "The crystal's structure or ground state is in some doubt; see the notes after the results.", "values": {"exfoliation_energy_meV_per_Å2": 27.7, "exfoliation_energy_meV_per_atom": 38, "layer_band_gap_eV": 0.0, "layer_states_at_fermi_level_per_eV_per_atom": 0.33, "layer_work_function_eV": 6.02, "layer_magnetic_order": "ferromagnetic", "layer_net_moment_μB_per_formula_unit": 3.39, "layer_thickness_between_outermost_nuclei_Å": 9.34, "layer_strain_when_freed_percent": 0.0, "layer_spacing_in_the_crystal_Å": 12.24, "shortest_contact_between_layers_Å": 3.48}, "structure": {"free_layer": {"layer_group_in_its_standard_setting": "p-3m1", "cell": {"a": 3.334, "b": 3.334, "gamma": 120.0}, "columns": ["element", "x", "y", "height_Å", "moment_within_its_sphere_μB"], "atoms": [["Fe", 0.0, 0.0, 0.0, 3.12], ["Nb", 0.0, 0.0, -3.126, 0.03], ["Nb", 0.0, 0.0, 3.126, 0.03], ["S", 0.3333, 0.6667, -4.668, 0.0], ["S", 0.3333, 0.6667, -1.513, 0.09], ["S", 0.6667, 0.3333, 1.513, 0.09], ["S", 0.6667, 0.3333, 4.668, 0.0]], "relaxed_in": "r²SCAN+rVV10"}, "bulk_crystal": {"cell": {"a": 3.334, "c": 12.242}, "sites": [["Fe", "1a", 0, 0, 0], ["Nb", "2c", 0, 0, 0.2561], ["S", "2d", "1/3", "2/3", 0.1237], ["S", "2d", "1/3", "2/3", 0.3818]], "relaxed_in": "r²SCAN+rVV10", "starting_structure": "a calculated one from the Alexandria database"}}, "ground_state": {"method": "r²SCAN+rVV10", "program": "dft", "energy_above_hull_meV_per_atom": 80, "magnetic_order": "antiferromagnetic"}, "notes_on_the_results": {"notes": ["The remaining notes are on the crystal's structure and ground state.", "Learned potentials relaxed some other structures of this formula and put them higher, and DFT didn't calculate them, so one may still be lower."]}, "run_times": {"this_property": ["r²SCAN+rVV10 single point, 5 runs (14 atoms, 867 k-points, spin-polarised): 17 s to 1.8 min each on 16 vCPUs (AMD EPYC), summing to 4.6 min.", "r²SCAN+rVV10 single point, 2 runs (7 atoms, 289 k-points, spin-polarised, cell with vacuum): 15 s each on 4 vCPUs (AMD EPYC).", "r²SCAN+rVV10 relaxation in a fixed cell, 2 runs (7 atoms, 289 k-points, spin-polarised, cell with vacuum, 4 steps): 7 to 9 s each on 16 vCPUs (AMD EPYC).", "r²SCAN+rVV10 single point with band energies (7 atoms, 289 k-points, bands at 131 k-points, spin-polarised, cell with vacuum): 12 s on 16 vCPUs (AMD EPYC).", "Together these used 83 vCPU-minutes."]}}